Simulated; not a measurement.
{"formula": "Mg2ZnAs2", "space_group": "P3m1", "property": "piezoelectric response", "method": {"name": "r²SCAN, from the Berry phases and stresses of strained cells, the Born charges and the vibrations at Γ, at 0 K", "program": "dft", "known_error": "In our tests of r²SCAN on three crystals like wurtzite, d₃₃ was 2 to 20% from the measured one, and a soft crystal's coefficients, or those whose electrons' and atoms' parts largely cancel, can be much further off."}, "notes": ["The coefficients are the independent ones of one domain, in Voigt's notation, with x along a and y in the plane of a and b. e is for a held strain, and d for a free crystal. Both change sign in the inverted crystal."], "values": {"largest_longitudinal_e_C_per_m2": 1.67, "largest_longitudinal_d_pC_per_N": 19.8, "largest_shear_d_pC_per_N": 35.0, "size_of_hydrostatic_d_pC_per_N": 7.0, "largest_longitudinal_g_mV_m_per_N": 71.5, "largest_thickness_coupling_k2_percent": 10.0, "largest_shear_thickness_coupling_k2_percent": 9.3, "largest_clamped_film_e31f_C_per_m2": 0.96, "largest_harvesting_figure_GPa": 3.5, "e_C_per_m2": {"e15": -0.72, "e22": -0.01, "e31": 0.45, "e33": -1.67}, "d_pC_per_N": {"d15": -34.0, "d22": 4.2, "d31": 6.4, "d33": -19.8}, "elastic_constants_GPa": {"C11": 123, "C12": 47.0, "C13": 32.3, "C33": 105, "C44": 23.5, "C14": -9.6}}, "structure": {"cell": {"a": 4.142, "c": 6.735}, "sites": [["Mg", "1a", 0, 0, 0], ["Mg", "1b", "1/3", "2/3", 0.3626], ["Zn", "1c", "2/3", "1/3", 0.7362], ["As", "1a", 0, 0, 0.6083], ["As", "1c", "2/3", "1/3", 0.1384]], "relaxed_in": "r²SCAN", "starting_structure": "a calculated one from the Materials Project"}, "ground_state": {"method": "r²SCAN", "program": "dft", "energy_above_hull_meV_per_atom": 9, "magnetic_order": "none"}, "notes_on_the_results": {"notes": ["The longitudinal e is largest in size along c, at −1.67 C/m². Of that, −0.40 comes from the electrons with the atoms held, and −1.27 from the atoms' shifts, to which the vibration at 203 cm⁻¹ (79% Mg, 11% As and 10% Zn, by kinetic energy) gives −0.71.", "A plate's most nearly longitudinal thickness vibration has a coupling k² of up to 10.0%, with the plate's normal along c. Along it, the static permittivity with the cell held is 27.0, and the stiffness against stretching is 105 GPa. A shear thickness vibration's k² is up to 9.3%, with the normal along (x, y, z) = (0.00, 0.98, 0.22). Its motion is along (x, y, z) = (0.00, −0.21, 0.98), with an e of 0.73 C/m² in size and a stiffness at zero field of 22.9 GPa. The static permittivity along that normal is 25.8.", "In a film that its substrate holds in the plane, the transverse coefficient e₃₁,f, which is the charge on its faces for a stretch in the plane, is up to 0.96 C/m² in size, with the film's normal along any direction 2° from c. With that normal, e₃₁,f is +0.96 C/m² for any stretch in the plane. Of the +0.96, +0.23 comes from the electrons with the atoms held, and +0.73 from the atoms' shifts, to which the vibration at 203 cm⁻¹ (79% Mg, 11% As and 10% Zn, by kinetic energy) gives +0.37. The harvesting figure e₃₁,f²/ε is up to 3.5 GPa, with the normal along (x, y, z) = (0.03, 0.00, 1.00), where the film's relative permittivity is 30.0.", "In size, the largest longitudinal d is 19.8 pC/N, along c. The largest voltage coefficient g of a plate with electrodes on its faces, which is d over the free crystal's permittivity, both along its normal, is 71.5 mV m/N, along (x, y, z) = (0.00, −0.41, 0.91). The largest shear coefficient of any cut is 35.0 pC/N in size, with the field along a, and the shear in a plane that contains the field. The hydrostatic coefficient, which is the polarisation that an equal pressure on all sides gives, is 7.0 pC/N in size. For a field along the polar axis, in whichever sense gives the larger result, the least of the three principal strain coefficients is −6.4 pC/N.", "The remaining notes are on the crystal's structure and ground state.", "At its size, the gap in r²SCAN is typically 20 to 40% too narrow, by our tests, and can be under half the real one."]}, "run_times": {"this_property": ["r²SCAN DFPT Γ-point phonons, permittivity and Born charges with their ground state (5 atoms, 288 k-points, 1,536-point k-mesh for the density and further k-points of its own for the field's response): 1.7 min on 4 vCPUs (AMD EPYC).", "r²SCAN single point with Berry-phase polarisation, 5 runs (5 atoms, 320 k-points): 10 to 26 s each on 4 vCPUs (AMD EPYC), summing to 1.7 min.", "Together these used 14 vCPU-minutes."]}}